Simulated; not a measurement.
{"material": "amorphous B₆₈Y₁₇P₁₅ oxide", "nominal_atomic_percent": {"B": 25.66, "O": 62.26, "P": 5.66, "Y": 6.42}, "how_its_cells_were_made": "The learned potential PET-MAD-S 1.6 cooled 6 melts of about 101 atoms (starting temperature 2800 to 3200 K) at 76 to 88 K/ps, with its pressure corrected to DFT's, to 45% of their starting temperature, and then to 300 K in a few ps. VASP, in r²SCAN+rVV10 without spin, then relaxed each glass's atoms and volume at 0 K. Springs kept the hot anions from pairing. So fast a quench leaves more disorder than a real glass has, and the composition may really crystallise or unmix.", "caution": "Some of these results are doubtful; see the notes after them.", "cells": 6, "density": {"method": "The volume that VASP's r²SCAN+rVV10 gave after the learned potential's quench.", "known_error": "It was 4% from the measured density (root mean square) in 45 oxide glasses and dense films.", "g_per_cm3": 2.77}, "thermal_conductivity": {"method": "Calculated by the harmonic theory of Allen and Feldman, in r²SCAN+rVV10 without spin, by our plane-wave PAW DFT code. That relaxed each cell's atoms again at its volume, to 0.003 eV/Å, and found its force constants by perturbation theory, at 500 eV and Γ. They were interpolated to 4×4×4 wavevectors, with the long-ranged forces of the Born charges. A mode's diffusivity sums its couplings to the others by the heat flux, and we gave that sum's delta function a Gaussian's standard deviation of 1.7 to 1.8 meV, which is four spacings of the lower half of the modes. The modes have Bose–Einstein statistics, and the structure is frozen at every temperature. Anharmonicity, the long free paths of sound waves, any electrons' heat and a film's interfaces are left out.", "known_error": "It usually reads low, and it failed its check on films. For about 55 bulk oxide glasses at room temperature, it gave a median 0.8 of the measured value, and 0.65 to 1.1 for eight in ten. About a quarter of those were measured as diffusivities, which we multiplied by our own heat capacities. For 19 oxide and nitride films the median was 0.8 too, but that range was 0.5 to 1.6, and it predicted the changes between one laboratory's films no better than assuming none. In–Zn and In–Ga–Zn oxides read 0.45 to 0.75, and no oxide of Hf or Zr could be checked. Other temperatures are nearly unchecked, and the cold values can be much lower still, as Si₃N₄'s was at 100 K.", "numerical_tests": "In tests on three to fourteen oxide cells each, other k-points, a higher cutoff or HSE06 moved the value at 300 K by under 2%. Twice the atoms moved Al₂O₃'s by 2%, and SiO₂'s by −1 ± 8%. VASP's force constants, with our own sum, agreed within 3% in two cells.", "cautions": ["Some of these results are doubtful; see the notes after them."], "at_300_k_w_per_m_k": 0.595, "its_standard_error_over_the_cells": 0.02, "by_cell_at_300_k_w_per_m_k": {"1": 0.584, "2": 0.576, "3": 0.639, "4": 0.657, "5": 0.579, "6": 0.536}, "thermal_diffusivity_at_300_k_mm2_per_s": 0.31, "by_temperature_w_per_m_k": {"100 K": 0.32, "150 K": 0.417, "200 K": 0.49, "250 K": 0.547, "300 K": 0.595, "400 K": 0.67, "500 K": 0.725, "600 K": 0.765}, "notes_on_the_results": {"cautions": ["In cells 3, 4 and 6, some interpolated modes away from Γ are imaginary, and are left out."]}}, "minimum_thermal_conductivity": {"method": "Cahill and Pohl's formula, for comparison, with the speeds of sound from Voigt's averages of VASP's r²SCAN+rVV10 elastic constants. For those a learned potential proposed how the ions follow a strain.", "known_error": "For about 75 oxides and nitrides, the value at 300 K was a median 1.0 times the measured one, and 0.7 to 1.6 for eight in ten. Such cells' Young's moduli average about a fifth under the measured ones, so the speeds are probably a tenth low.", "longitudinal_and_transverse_speeds_km_per_s": [4.93, 2.77], "at_300_k_w_per_m_k": 0.99, "at_high_temperature_w_per_m_k": 1.1}, "thermodynamics": {"method": "Our harmonic sums over the same r²SCAN+rVV10 modes of our DFT code, at constant volume.", "known_error": "They weren't checked against measurements. They leave out anharmonicity, expansion, the glass transition and the configurational entropy.", "heat_capacity_j_per_g_k": {"100 K": 0.273, "150 K": 0.403, "200 K": 0.514, "250 K": 0.61, "300 K": 0.693, "400 K": 0.825, "500 K": 0.921, "600 K": 0.99}, "vibrational_entropy_at_300_k_j_per_k_and_mole_of_atoms": 14.3, "zero_point_energy_mev_per_atom": 115.0}, "vibrations": {"method": "Our sums over the same harmonic r²SCAN+rVV10 modes and Allen–Feldman diffusivities of our DFT code, with the cells pooled. A participation ratio is 1 where all atoms share a mode's energy equally.", "known_error": "They weren't checked against measurements. In four cells of various glasses, VASP's wavenumbers agreed within about 5 cm⁻¹ (root mean square). So small a cell describes the lowest band poorly, and overstates a localised mode's participation ratio.", "columns": ["per cent of the modes", "their mean diffusivity in mm²/s", "per cent of the conductivity at 300 K", "their mean participation ratio at Γ", "per cent of the infrared intensity at Γ, by the Born charges of every cell"], "by_wavenumber_per_cm": {"0 to 100": [7.0, 0.614, 24.4, 0.35, 0.2], "100 to 200": [14.0, 0.39, 30.0, 0.35, 1.2], "200 to 300": [10.3, 0.281, 14.8, 0.33, 2.8], "300 to 400": [8.2, 0.218, 8.1, 0.32, 2.0], "400 to 500": [7.2, 0.214, 6.1, 0.35, 2.5], "500 to 600": [8.9, 0.208, 6.2, 0.36, 4.2], "600 to 700": [8.8, 0.167, 4.0, 0.25, 4.3], "700 to 800": [5.2, 0.165, 1.9, 0.23, 3.0], "800 to 900": [3.5, 0.195, 1.2, 0.23, 4.2], "900 to 1000": [3.7, 0.183, 0.9, 0.19, 6.2], "1000 to 1100": [4.3, 0.192, 0.8, 0.18, 10.0], "1100 to 1200": [4.3, 0.169, 0.5, 0.14, 15.1], "1200 to 1300": [4.4, 0.213, 0.5, 0.14, 13.7], "1300 to 1400": [4.1, 0.243, 0.4, 0.14, 13.9], "1400 to 1500": [4.0, 0.259, 0.3, 0.14, 10.9], "1500 to 1600": [2.0, 0.275, 0.1, 0.11, 5.2], "1600 to 1700": [0.1, 0.024, 0.0, 0.02, 0.2], "1900 to 2000": [0.1, 0.062, 0.0, 0.02, 0.3], "2000 to 2100": [0.1, 0.025, 0.0, 0.02, 0.2]}}, "dielectric_response": {"method": "Perturbation theory in r²SCAN+rVV10 by our DFT code, on a shifted 2×2×2 mesh, with the ions' part from the harmonic modes at Γ. One soft mode can dominate that part in a cell, so these are medians over every cell.", "known_error": "These weren't themselves checked against measurements. In 356 oxide cells both constants were a median 2% above those of a method in VASP, whose static constant erred by about 25% against measured oxides. That one was 1.6 to 1.8 times too high for five of nine films with much La or Zr, and only 0.4 to 0.6 of the four highest measured constants, those of Nb₂O₅, SrTa₂O₆, LaLuO₃ and a bismuth borate.", "electronic_dielectric_constant": 2.55, "static_dielectric_constant": 6.05, "mean_born_charges_e": {"B": 2.32, "O": -1.66, "P": 3.59, "Y": 3.66}}, "notes_on_the_results": {"caution": ["In these cells, as last relaxed in r²SCAN+rVV10 by our DFT code, boron has only two neighbours within 2 Å at 2 of 155 sites. The learned potential's fast quench often leaves such atoms, which a real glass needn't have. In r²SCAN+rVV10, cells with them typically have a harmonic mode at 1,800 to 2,100 cm⁻¹, which cells without them lack."]}, "run_times": ["r²SCAN+rVV10 relaxation, perturbation theory with a field and Allen–Feldman sums in our DFT code, 6 runs (100 to 101 atoms): 385 to 446 s each on 16 vCPUs (AMD EPYC)."]}